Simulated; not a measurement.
{"formula": "SrAgAlF6", "space_group": "P-31c", "property": "infrared spectrum", "method": {"name": "r²SCAN, from the harmonic vibrations at Γ and the Born charges", "program": "dft", "known_error": "In our tests of r²SCAN on 200 measured infrared and Raman lines of 41 crystals, half of the frequencies were within 1.6% and nine in ten within 7%, soft ones worst, but no intensity was compared with a measurement."}, "notes": ["By symmetry, the optical modes are 3A1g + 8Eg, seen in Raman spectra alone; 5A2u + 9Eu, seen in infrared spectra alone; and 4A1u + 5A2g, seen in neither.", "Only a few kinds of bond are examined in naming a mode's motion, so it may also stretch others.", "The lines are at their harmonic, transverse frequencies, and a negative one is imaginary. Stability away from Γ wasn't calculated. Intensities are areas, averaged over directions and for a mole of the formula as it's written. A relative one has the largest as 100, and is null where symmetry forbids the line. Brackets give the direction of the field that is absorbed. Only the main shares of the kinetic energy are given.", "The remaining notes are on the crystal's structure and ground state.", "r²SCAN puts Cu's and Ag's filled d levels too high, so such a compound's gap is typically 1 to 2 eV too narrow, and can close."], "caution": "Some of these results are doubtful; see the notes after them.", "structure": {"cell": {"a": 5.661, "c": 9.487}, "sites": [["Ag", "2c", "1/3", "2/3", 0.25], ["Sr", "2b", 0, 0, 0], ["Al", "2d", "2/3", "1/3", 0.25], ["F", "12i", 0.0791, 0.3972, 0.6395]], "relaxed_in": "r²SCAN", "starting_structure": "a calculated one from the Open Quantum Materials Database"}, "values": {"infrared_active_lines": 14, "strongest_line_cm-1": null, "as_calculated_for_the_unstable_structure": {"strongest_line_cm-1": 558, "its_intensity_km_per_mol": 1022, "total_intensity_km_per_mol": 2362, "highest_polar_longitudinal_frequency_cm-1": 647, "lines": [{"frequency_cm-1": -47, "symmetry": "A2u (∥ c)", "relative_intensity": 3, "raman_active": false, "kinetic_energy": "F 59%, Ag 34%"}, {"frequency_cm-1": 33, "symmetry": "A2g", "relative_intensity": null, "raman_active": false, "kinetic_energy": "Ag 94%"}, {"frequency_cm-1": 60, "symmetry": "Eu (⊥ c)", "relative_intensity": 2, "raman_active": false, "kinetic_energy": "F 85%", "motion": "turns AlF₆ groups"}, {"frequency_cm-1": 75, "symmetry": "Eg", "relative_intensity": null, "raman_active": true, "kinetic_energy": "Ag 73%, F 23%"}, {"frequency_cm-1": 86, "symmetry": "A2g", "relative_intensity": null, "raman_active": false, "kinetic_energy": "F 83%", "motion": "shifts AlF₆ groups"}, {"frequency_cm-1": 90, "symmetry": "A2u (∥ c)", "relative_intensity": 2, "raman_active": false, "kinetic_energy": "Sr 48%, Ag 32%, F 19%"}, {"frequency_cm-1": 91, "symmetry": "Eg", "relative_intensity": null, "raman_active": true, "kinetic_energy": "F 97%", "motion": "turns AlF₆ groups"}, {"frequency_cm-1": 115, "symmetry": "Eu (⊥ c)", "relative_intensity": 0, "raman_active": false, "kinetic_energy": "Sr 61%, Ag 33%"}, {"frequency_cm-1": 139, "symmetry": "Eu (⊥ c)", "relative_intensity": 3, "raman_active": false, "kinetic_energy": "Sr 76%"}, {"frequency_cm-1": 151, "symmetry": "A1u", "relative_intensity": null, "raman_active": false, "kinetic_energy": "Sr 91%"}, {"frequency_cm-1": 184, "symmetry": "Eg", "relative_intensity": null, "raman_active": true, "kinetic_energy": "F 69%, Ag 25%"}, {"frequency_cm-1": 188, "symmetry": "Eu (⊥ c)", "relative_intensity": 30, "raman_active": false, "kinetic_energy": "F 71%"}, {"frequency_cm-1": 213, "symmetry": "A2u (∥ c)", "relative_intensity": 13, "raman_active": false, "kinetic_energy": "F 72%, Sr 23%"}, {"frequency_cm-1": 219, "symmetry": "Eu (⊥ c)", "relative_intensity": 11, "raman_active": false, "kinetic_energy": "F 85%", "motion": "bends AlF₆ groups"}, {"frequency_cm-1": 223, "symmetry": "Eg", "relative_intensity": null, "raman_active": true, "kinetic_energy": "F 97%", "motion": "bends AlF₆ groups"}, {"frequency_cm-1": 225, "symmetry": "A2g", "relative_intensity": null, "raman_active": false, "kinetic_energy": "F 83%", "motion": "turns AlF₆ groups"}, {"frequency_cm-1": 262, "symmetry": "A1u", "relative_intensity": null, "raman_active": false, "kinetic_energy": "F 96%", "motion": "bends AlF₆ groups"}, {"frequency_cm-1": 278, "symmetry": "A1g", "relative_intensity": null, "raman_active": true, "kinetic_energy": "F 100%", "motion": "bends AlF₆ groups"}, {"frequency_cm-1": 323, "symmetry": "Eu (⊥ c)", "relative_intensity": 0, "raman_active": false, "kinetic_energy": "F 97%", "motion": "bends AlF₆ groups"}, {"frequency_cm-1": 330, "symmetry": "Eg", "relative_intensity": null, "raman_active": true, "kinetic_energy": "F 97%", "motion": "bends AlF₆ groups"}, {"frequency_cm-1": 335, "symmetry": "A1g", "relative_intensity": null, "raman_active": true, "kinetic_energy": "F 100%", "motion": "bends AlF₆ groups"}, {"frequency_cm-1": 346, "symmetry": "A1u", "relative_intensity": null, "raman_active": false, "kinetic_energy": "F 96%", "motion": "bends AlF₆ groups"}, {"frequency_cm-1": 375, "symmetry": "A2u (∥ c)", "relative_intensity": 4, "raman_active": false, "kinetic_energy": "F 75%, Al 23%", "motion": "bends AlF₆ groups"}, {"frequency_cm-1": 380, "symmetry": "Eu (⊥ c)", "relative_intensity": 5, "raman_active": false, "kinetic_energy": "F 85%"}, {"frequency_cm-1": 382, "symmetry": "A2g", "relative_intensity": null, "raman_active": false, "kinetic_energy": "F 86%", "motion": "bends AlF₆ groups"}, {"frequency_cm-1": 383, "symmetry": "Eg", "relative_intensity": null, "raman_active": true, "kinetic_energy": "F 76%, Al 24%", "motion": "bends AlF₆ groups"}, {"frequency_cm-1": 388, "symmetry": "Eu (⊥ c)", "relative_intensity": 14, "raman_active": false, "kinetic_energy": "F 87%", "motion": "bends AlF₆ groups"}, {"frequency_cm-1": 390, "symmetry": "Eg", "relative_intensity": null, "raman_active": true, "kinetic_energy": "F 100%", "motion": "stretches Al–F antisymmetrically"}, {"frequency_cm-1": 542, "symmetry": "A1u", "relative_intensity": null, "raman_active": false, "kinetic_energy": "F 99%", "motion": "stretches Al–F symmetrically"}, {"frequency_cm-1": 543, "symmetry": "A1g", "relative_intensity": null, "raman_active": true, "kinetic_energy": "F 100%", "motion": "stretches Al–F symmetrically"}, {"frequency_cm-1": 551, "symmetry": "A2u (∥ c)", "relative_intensity": 42, "raman_active": false, "kinetic_energy": "Al 58%, F 42%", "motion": "stretches Al–F antisymmetrically"}, {"frequency_cm-1": 558, "symmetry": "Eu (⊥ c)", "relative_intensity": 100, "raman_active": false, "kinetic_energy": "Al 59%, F 41%", "motion": "stretches Al–F antisymmetrically"}, {"frequency_cm-1": 564, "symmetry": "Eg", "relative_intensity": null, "raman_active": true, "kinetic_energy": "Al 58%, F 42%", "motion": "stretches Al–F antisymmetrically"}, {"frequency_cm-1": 625, "symmetry": "A2g", "relative_intensity": null, "raman_active": false, "kinetic_energy": "Al 58%, F 42%", "motion": "stretches Al–F antisymmetrically"}]}}, "ground_state": {"method": "r²SCAN", "program": "dft", "energy_above_hull_meV_per_atom": 45, "magnetic_order": "none"}, "notes_on_the_results": {"notes": ["No line or strength counts as a value, since the structure is unstable.", "The Born charges, as means over directions and each element's atoms, are 1.27 for Ag, 2.48 for Sr, 2.89 for Al and −1.11 for F. A line's dipole needn't follow from the mean Born charges, since their principal values run from −1.43 to −0.74 for F.", "An imaginary frequency means that in r²SCAN the crystal would distort along that vibration. Moving the atoms along the vibration at 47i cm⁻¹ would lower the space group to P31c."]}, "run_times": {"this_property": ["r²SCAN DFPT Γ-point phonons, permittivity and Born charges with their ground state (18 atoms, 48 k-points, further k-points of its own for the field's response): 83 s on 16 vCPUs (Intel Xeon)."]}}